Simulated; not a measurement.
{"formula": "ScGe2TaO8", "space_group": "I-4m2", "property": "electronic permittivity and Born charges", "method": {"name": "HSE06 perturbation theory, with the ions held, on the structure from r²SCAN", "program": "dft", "known_error": "In our tests of HSE06 on 19 crystals without moments, the electronic permittivity was typically 2% from the measured one, and at worst 35% too low."}, "notes": ["The indices and the reflectance, at normal incidence, hold well below the gap and above the vibrations, and the polarisability is by Clausius and Mossotti's relation. A single permittivity is a mean over directions, and the single index and the reflectance follow from the mean electronic permittivity. The principal indices are listed lowest first, and the birefringence is their spread.", "Tensors have x along a and y in the plane of a and b, and a Born tensor is that of the atom at its site's listed position, with a row for each direction of the field. An element's sites are numbered in the structure's order.", "The structure's stability wasn't tested in HSE06.", "The values leave out spin–orbit coupling.", "The remaining notes are on the crystal's structure and ground state.", "In a wide-gap oxide of Ti, V, Nb, Ta, Mo or W, the gap in r²SCAN is typically 0 to 15% below the measured edge of absorption, by our tests."], "structure": {"cell": {"a": 6.572, "c": 6.209}, "sites": [["Sc", "2a", 0, 0, 0], ["Ge", "2b", 0, 0, 0.5], ["Ge", "2c", 0, 0.5, 0.25], ["Ta", "2d", 0, 0.5, 0.75], ["O", "8i", 0.1965, 0, 0.3125], ["O", "8i", 0.3163, 0, 0.9526]], "relaxed_in": "r²SCAN", "starting_structure": "a calculated one from the Alexandria database"}, "values": {"electronic_permittivity": 4.07, "refractive_index": 2.02, "principal_refractive_indices": [1.978, 1.978, 2.092], "birefringence": 0.114, "reflectance_below_the_gap": 0.114, "electronic_polarisability_Å3_per_formula_unit": 16.2, "electronic_permittivity_tensor": [[3.91, 0, 0], [0, 3.91, 0], [0, 0, 4.38]], "born_charges_e": [{"site": "Sc", "mean": 4.07, "tensor": [[4.44, 0, 0], [0, 4.44, 0], [0, 0, 3.32]]}, {"site": "Ge1", "mean": 3.96, "tensor": [[3.89, 0, 0], [0, 3.89, 0], [0, 0, 4.1]]}, {"site": "Ge2", "mean": 3.41, "tensor": [[2.81, 0, 0], [0, 2.81, 0], [0, 0, 4.6]]}, {"site": "Ta", "mean": 6.35, "tensor": [[6.53, 0, 0], [0, 6.53, 0], [0, 0, 5.98]]}, {"site": "O1", "mean": -2.34, "tensor": [[-3.8, 0, 0.67], [0, -1.24, 0], [0.56, 0, -1.97]]}, {"site": "O2", "mean": -2.11, "tensor": [[-2.66, 0, 0.09], [0, -1.13, 0], [-0.12, 0, -2.53]]}]}, "ground_state": {"method": "r²SCAN", "program": "dft", "energy_above_hull_meV_per_atom": 76, "magnetic_order": "none"}, "run_times": {"this_property": ["HSE06 single point (12 atoms, 3×3×3 k-mesh): 8 s on 16 vCPUs (Intel Xeon).", "HSE06 DFPT permittivity and Born charges with their ground state (12 atoms, 3×3×3 k-mesh, further k-points of its own for the field's response): 23 s on 16 vCPUs (Intel Xeon).", "Together these used 8.3 vCPU-minutes."]}}